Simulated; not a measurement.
{"fragment": "CH3", "formula": "CH3", "covered_by": "CH3*, 7 in the cell, or 6.5 a nm²", "face": "RuAl(100)", "about": "Part of a network of reactions for the thermal atomic layer deposition of RuAl on itself. The slab was cut from the crystal at rev-vdW-DF2's lattice (a = 2.993 Å), and is 8.8 Å thick, with its lowest 57% of atoms held and Al outermost. In rev-vdW-DF2 it had the lowest surface energy of 8 endings of 5 low-index faces that aren't polar, each in its smallest cell, at chemical potentials midway between those of the film's equilibria with its two neighbouring solids. In rev-vdW-DF2's tests of this slab with Cl, CO and an adatom, a finer k-mesh than the energies' moved an energy of adsorption by up to 0.02 eV (0.9%), a wider cell (where the site was the same) by 0.02 eV (0.9%), and more held layers by 0.02 eV (1.2%), where the percentages are of those energies' mean size.", "method": "Plane-wave PAW DFT in our DFT code. rev-vdW-DF2 made the structures and vibrations, from starts that learned potentials proposed, and r²SCAN+rVV10, optB88-vdW and RPBE are single points on those structures. optB88-vdW is close kin to rev-vdW-DF2, so their agreement shows little. RPBE has no dispersion, so it binds large fragments too weakly, to the slab and to each other. A star marks what is adsorbed. Energies are electronic, with no zero-point energy unless they say so. PET-MAD ran with D3 dispersion. The slab is Al48Ru36, with its lowest 48 atoms held, in a cell of 1.07 nm² by 25 Å, with a dipole correction. Its k-mesh is 2×2 shifted for structures and 3×3 for energies, which are extrapolated from a Gaussian smearing of 0.2 eV. Each energy had a search for lower electronic states. rev-vdW-DF2's also tested for a magnet, and the other methods have spin only where it found one. In a bond or a structure the slab's atoms are marked (s) and the layer's (l), and z is from the slab's highest atom under the layer alone. Atoms count as bonded within 1.22 times the sum of their covalent radii plus 0.1 Å, and hollows of different stacking aren't told apart. Wavenumbers are with the slab held still, so by the reduced mass the stretch of a bond to one of its atoms is too low, by up to about half where that atom is much the lighter. The layer is held still too, so the stretch of a heavy atom's bond to one of its light atoms can be several times too low. The layer's copies are spectators, and whatever the equation names is added to them. Every structure has that same count, which stay whole on the slab but are arranged anew, and its energy is taken against the layer alone, as its own search arranged it, which needn't be the lowest way. What is added can squeeze the spectators into the rest of a small cell, which can cost more than on a wide face at this coverage. Only a metal atom that is added, bare or in a complex, may bond to spectators, and not if one of its ligands is their like. Any other bond to one counts as another species, and so as another step. Whether such a layer would form, or last at a process's temperature, isn't tested here.", "the_layer_alone_in_rev-vdW-DF2": {"copies_by_their_bonds": {"C to 1 Al": 7}}, "known_errors": ["Against 9 binding energies of H, O and small molecules on Ru, Rh and Ir, derived from measurements, the mean absolute error was 0.33 eV (29% of the mean size) in rev-vdW-DF2, 0.49 (43%) in r²SCAN+rVV10, 0.33 (29%) in optB88-vdW and 0.29 (25%) in RPBE. In rev-vdW-DF2, all of them were too strong. RPBE's error is mostly that of NH₃ and two alkanes, which it binds too weakly or not at all. In rev-vdW-DF2, 7 differences between them of over 0.2 eV (0.61 on average) were 25% off, and 100% had the right sign. So rev-vdW-DF2 missed our pass mark (0.2 eV and 25%, with differences under 50% off and 85% right in sign). Trends between faces are barely tested. No measured case had a halogen, a precursor or a large ligand, or was on Mo or a compound.", "That check is of clean faces. Among spectators only two values were checked, water's binding among O on Ru and CO's barrier to burning among O on Rh (with 0.44 of a layer, against the measured 0.5), and the mean absolute error was 0.18 eV (20% of the mean size) in rev-vdW-DF2, 0.33 (37%) in r²SCAN+rVV10, 0.18 (21%) in optB88-vdW and 0.27 (30%) in RPBE. These are too few for a pass.", "A lower arrangement may exist. A fragment that is no step's reactant has seldom had such a start.", "Of 161 random states and tops on covered faces, a search twice as long from another seed found one lower by over 0.1 eV for 29 (18%), by 1.12 eV at most, and only a higher one for 25. It found one for 1 of the 2 that had none.", "In 14 random cases with no spin in the narrower cells, VASP's r²SCAN+rVV10 gave the saddles' heights over their two ends within 0.008 eV of this program's on average (1.0% of their mean size), and 0.04 eV at worst."], "search": "The learned potential PET-MAD relaxed 68 starts, and then 32 changes to the lowest. Some were set aside, as a spectator rose out of contact with the slab (8 starts); a spectator broke up (1 start); it bonded to a spectator (1 start). Another learned potential relaxed the lowest again. DFT relaxed 5 of the proposed structures.", "reaction": "CH3(g) → CH3*", "its_energy_eV": {"covered": {"rev-vdW-DF2": -1.85, "r²SCAN+rVV10": -1.65, "optB88-vdW": -1.88, "RPBE": -1.17, "range": "0.71 eV, 43% of their mean size (0.23 eV without RPBE)", "signs": "agree"}, "clean": {"rev-vdW-DF2": -2.35, "r²SCAN+rVV10": -2.12, "optB88-vdW": -2.38, "RPBE": -2.03}}, "rise_from_the_clean_face_eV": {"rev-vdW-DF2": 0.5, "r²SCAN+rVV10": 0.47, "optB88-vdW": 0.5, "RPBE": 0.86, "range": "0.39 eV, 67% of their mean size (0.03 eV without RPBE)", "signs": "agree"}, "in_rev-vdW-DF2": {"bonded": "C to 1 Al", "bonded_on_the_clean_face": "C to 1 Al", "bonds_to_the_slab_Å": {"C1–Al(s)": [1.99]}, "own_bonds_Å": {"C1–H2": 1.1, "C1–H3": 1.1, "C1–H4": 1.1}, "bader_charge_e": -0.73, "bader_charges_e": {"C1": -0.72, "H2": -0.01, "H3": -0.01, "H4": -0.01}, "work_function_eV": {"the_layer_alone": 5.05, "with_it": 5.18}, "to_the_nearest_spectators_Å": ["H4–H(l) 2.33", "H2–H(l) 2.33", "C1–H(l) 2.89"], "structure_Å": "C1 0.00 0.00 1.93; H2 -0.45 0.91 2.35; H3 -0.57 -0.86 2.32; H4 1.02 -0.07 2.35; Al(s) 0.02 0.03 -0.06; H(l) 3.34 -0.25 2.21; H(l) -1.51 2.98 2.21; H(l) 1.17 -2.64 2.13"}, "run_times": ["a search for a fragment's layers with the learned potential PET-MAD (140 atoms): 3,608 s on 16 vCPUs (AMD EPYC).", "anneals by molecular dynamics, and relaxations with a learned potential, and not DFT, 2 runs (112 to 116 atoms): 121 to 127 s each on one shared H100.", "relaxations with a learned potential, and not DFT, 3 runs (112 to 116 atoms): 1 s each on one shared H100.", "rev-vdW-DF2 relaxation of a slab in our DFT code, 14 runs (112 to 116 atoms): 50 to 194 s each on 16 vCPUs (AMD EPYC, Intel Xeon).", "rev-vdW-DF2 single point on a slab in our DFT code, with a search for lower electronic states, 4 runs (112 to 116 atoms): 34 to 823 s each on 16 vCPUs (AMD EPYC, Intel Xeon).", "a search for a fragment's poses with the learned potential PET-MAD (88 atoms): 96 s on 16 vCPUs (Intel Xeon).", "a search for a fragment's poses among spectators with the learned potential PET-MAD (116 atoms): 450 s on 16 vCPUs (AMD EPYC).", "r²SCAN+rVV10 single point on a slab in our DFT code, with a search for lower electronic states, 2 runs (112 to 116 atoms): 152 to 257 s each on 16 vCPUs (AMD EPYC, Intel Xeon).", "optB88-vdW single point on a slab in our DFT code, with a search for lower electronic states, 2 runs (112 to 116 atoms): 53 to 61 s each on 16 vCPUs (AMD EPYC, Intel Xeon).", "RPBE single point on a slab in our DFT code, with a search for lower electronic states, 2 runs (112 to 116 atoms): 37 to 58 s each on 16 vCPUs (AMD EPYC).", "rev-vdW-DF2 force constants of an adsorbate by finite differences in our DFT code (116 atoms): 643 s on 16 vCPUs (Intel Xeon)."]}